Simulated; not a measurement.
{"formula": "Cu5AgAu2", "space_group": "Pbam", "property": "electric field gradients and quadrupole couplings", "method": {"name": "r²SCAN", "program": "dft", "known_error": "In our tests on 74 crystals, 83 quadrupole couplings of various elements lay typically 10% from the measured ones, and within 25% four times in five, though small ones can be far off."}, "notes": ["Spin–orbit coupling is left out, which can move the gradients at and beside Au. In our tests it moved some heavy elements' by next to nothing, and Bi's in Bi₂Se₃ by over half."], "caution": "Some of these results are doubtful; see the notes after them.", "values": {"sites": null}, "structure": {"cell": {"a": 5.348, "b": 10.667, "c": 3.858}, "sites": [["Cu", "2a", 0, 0, 0], ["Cu", "4g", 0.0258, 0.2441, 0], ["Cu", "4h", 0.2394, 0.6252, 0.5], ["Ag", "2c", 0, 0.5, 0], ["Au", "4h", 0.2288, 0.8692, 0.5]], "relaxed_in": "r²SCAN", "starting_structure": "a calculated one from the Alexandria database"}, "ground_state": {"method": "r²SCAN", "program": "dft", "energy_above_hull_meV_per_atom": 37, "magnetic_order": "none"}, "notes_on_the_results": {"notes": ["The gradients are for atoms at rest. Vzz is the tensor's principal value of largest size, in 10²¹ V/m², and η its asymmetry. C_Q is the size of eQVzz/h, for ¹⁹⁷Au, which has spin 3/2 and Q = +547 mb (Stone, IAEA, INDC(NDS)-0833, 2021). A site's number counts its element's sites in the structure's order. None is given as a value, since a gradient at Au didn't settle.", "The gradient at Au didn't settle, since its Vzz of about +1.31 changes by 0.48 on a coarser mesh of k-points.", "Vzz at other sites: Cu1 +1.46, Cu2 +1.85, Cu3 +1.64, Ag +3.63.", "At another element's site that isn't called unsure, a coarser mesh of k-points may change the gradient by up to a quarter, or by 0.04 × 10²¹ V/m² where it is small."]}, "run_times": {"this_property": ["r²SCAN single point with electric field gradients, 2 runs (16 atoms, 800 eV cutoff): 56 s (420 k-points) and 2.4 min (840 k-points) on 16 vCPUs (Intel Xeon)."]}}